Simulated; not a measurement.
{"formula": "Ag2InAlO4", "space_group": "P-3m1", "property": "point defect", "of": {"defect": "interstitial H"}, "method": {"name": "HSE06 supercell at one k-point, with the atoms held where r²SCAN left them after a search in PBEsol, and corrected for its size", "program": "VASP 6.6.1, with our DFT code for the band gap and the permittivities, and pydefect 0.10.1 for the correction", "known_error": "Hydrogen's levels were 0.09 eV from measured ones on average in eight semiconductors."}, "notes": ["Charges from +1 to −1 were calculated, in a supercell of 96 atoms whose images lie 10.6 Å apart. There, at one mean-value k-point, away from Γ, VASP relaxed 14 defect structures with PBEsol, and then, with r²SCAN, the best at each charge that the defect held. A relaxation stops, often at its first step in the second functional, once it is predicted to gain under 4 meV more in the first or 8 meV in the second, and that gain is counted. One that runs out of steps may have up to 50 meV left. The size correction (after Kumagai and Oba) uses a static permittivity of 7.8 to 10.8 by axis.", "Only its likeliest places were calculated, so a lower one may have been missed. Only the nearest neighbours are listed, so longer bonds may be left out.", "A shallow level's depth isn't the hybrid's own, since the model takes its mass and permittivity from the study in r²SCAN.", "The remaining notes are on the crystal's structure and ground state.", "r²SCAN puts Cu's and Ag's filled d levels too high, so such a compound's gap is typically 0.8 to 1.5 eV too narrow, and can close."], "caution": "Some of these results are doubtful; see the notes after them.", "structure": {"cell": {"a": 3.071, "c": 12.557}, "sites": [["Ag", "2d", "1/3", "2/3", 0.2604], ["In", "1a", 0, 0, 0], ["Al", "1b", 0, 0, 0.5], ["O", "2d", "1/3", "2/3", 0.094], ["O", "2d", "1/3", "2/3", 0.4279]], "relaxed_in": "r²SCAN", "starting_structure": "a calculated one from the Open Quantum Materials Database"}, "values": {"host_band_gap_eV": 2.04, "stable_charges": [1, 0], "transition_levels": [{"charges": "+1/0", "above_valence_band_eV": 1.99, "below_conduction_band_eV": 0.06, "kind": "shallow donor"}]}, "ground_state": {"method": "r²SCAN", "program": "our DFT code", "energy_above_hull_meV_per_atom": 96, "magnetic_order": "none"}, "notes_on_the_results": {"notes": ["VASP then ran HSE06 on three of the defect's structures and on the perfect cell, with the atoms held. Those are the states that were stable in r²SCAN or might become so, and the hybrid hasn't tested any other charge. The valence-band top is the perfect cell's highest level, moved by r²SCAN's step from its k-point to the true top, and the gap of 2.0 eV is HSE06's by our DFT code.", "As the Fermi level rises through the gap, the defect's charge goes from +1 to 0. (+1/0) is shallow: no deeper state of its electron was found, and a hydrogen-like model with a calculated band mass of 0.39 free-electron masses binds it by roughly 0.057 eV. No negative state was found to be stable in the gap.", "Counting from the valence-band top, the study from r²SCAN's energies, in the same gap, has (+1/0) shallow, about 0.057 eV from the conduction-band bottom by a hydrogen-like model.", "At a charge of +1, it has 1 O at 0.98 Å.", "These further numbers aren't settled. Another state at a charge of 0 isn't counted, since some of the charge is in a band. If it is counted, then by HSE06's own states, at +1 and 0, (+1/0) lies 0.24 eV inside the conduction band. The energy of so spread an electron depends on the cell. At its one k-point, the perfect crystal's lowest empty level lies 0.48 eV above the conduction-band bottom, and the electron gains up to 0.11 eV by exchange with itself."]}, "run_times": {"this_property": ["Our DFT code, r²SCAN single point (8 atoms, 144 k-points): 8 s on 4 vCPUs (Intel Xeon).", "Our DFT code, HSE06 single point with band energies (8 atoms, 225 k-points, bands at 2 k-points): 27 s on 16 vCPUs (AMD EPYC).", "Our DFT code, r²SCAN single point with band energies (8 atoms, 225 k-points, bands at 4 k-points): 9 s on 4 vCPUs (Intel Xeon).", "Our DFT code, r²SCAN DFPT Γ-point phonons, permittivity and Born charges with their ground state (8 atoms, 225 k-points, further k-points of its own for the field's response): 31 s on 16 vCPUs (AMD EPYC).", "pydefect, finite-size charge corrections, 15 runs: 2 to 3 s each on 4 vCPUs, summing to 42 s.", "Its runs, timed or not, include those on the perfect crystal, and the semilocal search for the defect's structures."]}}